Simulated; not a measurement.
{"formula": "HoBr3", "space_group": "C2/m", "property": "effective masses", "method": {"name": "r²SCAN+rVV10 without spin–orbit coupling or phonons, as the bare bands' conductivity masses, averaged over each edge's carriers at 300 K", "program": "Our DFT code and BoltzTraP2 26.3.1", "known_error": "We have no test with 4f electrons in the core, and in our tests against HSE06 with spin–orbit coupling, r²SCAN's mean masses were 8% off for the electrons of 12 semiconductors and 13% off for the holes of nine, which were mostly too light."}, "notes": ["The layers lie in the ab plane.", "A carrier's mass is the harmonic mean over directions.", "The distance to the next band is the least at one k-point, among the states within 0.1 eV of the edge.", "Real 4f levels, which are left out, can lie within the gap, and then take the place of a band edge.", "Coordinates of k are in the reciprocal axes of the conventional cell.", "The remaining notes are on the crystal's structure and ground state.", "Ho is calculated as trivalent, with its 4f electrons held in the core, so their moment and levels are left out. Its PAW file is pslibrary's, regenerated with an added f projector that was set by agreement with VASP.", "The gap in r²SCAN+rVV10 is usually too narrow, but the 4f levels that are left out, above all Pr's and Tb's, can really lie inside a wide gap, and make the real one narrower still."], "caution": "The crystal's structure or ground state is in some doubt; see the notes after the results.", "values": {"electron_mass_mₑ": 0.99, "electron_masses_by_direction_mₑ": {"along b": 0.73, "at 9° from [101]": 0.92, "at 11° from [10−1]": 1.8}, "electron_mass_within_layers_mₑ": 0.91, "electron_density_of_states_mass_mₑ": 1.2, "effective_density_of_conduction_states_at_300_K_per_cm3": 3.5e+19, "conduction_bottom_at": "zone-boundary point k = (0, 1, 0)", "distance_to_the_next_conduction_band_eV": 0.21, "hole_mass_mₑ": 1.7, "hole_masses_by_direction_mₑ": {"at 3° from the normal to the ab plane": 0.75, "at 3° from a": 3.2, "along b": 6.5}, "hole_mass_within_layers_mₑ": 4.3, "hole_density_of_states_mass_mₑ": 3.0, "effective_density_of_valence_states_at_300_K_per_cm3": 1.3e+20, "valence_top_at": "Γ", "distance_to_the_next_valence_band_eV": 0.11}, "structure": {"cell": {"a": 7.021, "b": 12.133, "c": 6.768, "beta": 110.14}, "sites": [["Ho", "4g", 0, 0.1664, 0], ["Br", "4i", 0.2305, 0, 0.2526], ["Br", "8j", 0.244, 0.1741, 0.7531]], "relaxed_in": "r²SCAN+rVV10", "starting_structure": "a calculated one from the Alexandria database"}, "ground_state": {"method": "r²SCAN+rVV10", "program": "our DFT code", "energy_above_hull_meV_per_atom": 0, "magnetic_order_without_4f_moments": "none"}, "notes_on_the_results": {"notes": ["The remaining notes are on the crystal's structure and ground state.", "Learned potentials relaxed some other structures of this formula and put them higher, and DFT didn't calculate them, so one may still be lower."]}, "run_times": {"this_property": ["Our DFT code, r²SCAN+rVV10 single point with band energies, 5 runs (8 atoms, 36 k-points): from 4 s (bands at 260 k-points) to 13 s (bands at 320 k-points) on 16 vCPUs, summing to 45 s.", "BoltzTraP2, band interpolation and Boltzmann transport (8 atoms, 8 bands, 582 irreducible k-points): 7 s on 4 vCPUs (Intel Xeon).", "Together these used 12 vCPU-minutes."]}}